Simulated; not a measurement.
{"formula": "Ir2In3", "space_group": "Immm", "property": "relaxed structure and formation energy", "method": {"name": "r²SCAN", "program": "our DFT code", "known_error": "On alloys and other crystals with few anions or none in our tests, it missed measured formation enthalpies by 0.05 eV per atom and volumes by 1.5% on average. Its competing phases and elements may have used any of our builds. Put on one zero, their energies agreed within 0.13 meV per atom in nine of ten, but about one magnetic run in fifty ended in another state."}, "notes": ["A learned potential took the relaxation's first steps, and DFT finished it. No distortion of lower symmetry was looked for, except any that an order of spins or orbitals brings, so the crystal may be unstable against one.", "The values with spin–orbit coupling rest on a further run, with no atom moved. All the others leave it out. In our tests on six compounds, our DFT code and VASP differed by 0.01 eV per atom on average in the coupling's effect on the formation energy.", "The hull is built from a list of measured and predicted phases of these elements, in the same method. Most of those were relaxed by a learned potential and then loosely by DFT, which in a few left the potential's cell as it was.", "In our tests the cohesive energies of 22 transition metals missed by 0.4 eV per atom on average, and a compound carries its elements' errors in proportion.", "The states at the Fermi level are averaged over about 0.1 eV.", "A label such as In1 counts that element's sites, in the structure's order.", "The formation energy is relative to fcc Ir and tetragonal In."], "caution": "Some of these results are doubtful; see the notes after them.", "structure": {"cell": {"a": 4.242, "b": 5.773, "c": 7.791}, "sites": [["Ir", "4g", 0, 0.2756, 0], ["In", "2b", 0, 0.5, 0.5], ["In", "4i", 0, 0, 0.3006]], "relaxed_in": "r²SCAN", "before_relaxation": {"source": "a calculated one from the Alexandria database", "space_group": "Immm", "cell": {"a": 4.29, "b": 5.807, "c": 7.86}, "sites": [["Ir", "4g", 0, 0.2757, 0], ["In", "2b", 0, 0.5, 0.5], ["In", "4i", 0, 0, 0.3008]]}}, "values": {"formation_energy_eV_per_atom": -0.21, "energy_above_hull_meV_per_atom": 43, "cohesive_energy_eV_per_atom": 4.5, "band_gap_eV": 0.0, "states_at_fermi_level_per_eV_per_atom": 0.39, "unenhanced_sommerfeld_coefficient_mJ_per_K2_per_mol_of_atoms": 0.93, "density_g_per_cm3": 12.69, "volume_Å3_per_atom": 19.08, "magnetic_order": "none", "formation_energy_with_spin_orbit_eV_per_atom": -0.192, "band_gap_with_spin_orbit_eV": 0.0, "states_at_fermi_level_with_spin_orbit_per_eV_per_atom": 0.41, "dimensions_of_bonding": 3, "is_polar": false, "nearest_neighbours_Å": {"Ir–Ir": 2.59, "Ir–In": 2.65}, "neighbours": {"Ir": "1 Ir at 2.59 Å and 8 In (2 at 2.65, 2 at 2.83 and 4 at 2.93 Å)", "In1": "4 Ir at 2.65 Å and 8 In (4 at 3.16 and 4 at 3.28 Å)", "In2": "6 Ir (2 at 2.83 and 4 at 2.93 Å) and 5 In (1 at 3.11, 2 at 3.16 and 2 at 3.28 Å)"}, "lowest_mixture_of_other_formulas": [{"formula": "IrIn2", "space_group": "Fm-3m", "share_of_atoms": 0.9, "formation_energy_eV_per_atom": -0.282, "structure_is_from": "Alexandria"}, {"formula": "Ir", "share_of_atoms": 0.1}], "energy_above_that_mixture_meV_per_atom": 43}, "notes_on_the_results": {"notes": ["Another structure of this formula, one from Alexandria in space group P-3m1, lies 18 meV per atom below the crystal. That structure has a formation energy of −0.229 eV per atom and 19.4 Å³ per atom, and is listed with 5 atoms in its primitive cell. On its own mesh of k-points, that structure's gap is zero in r²SCAN.", "No lower state came from starting with parallel spins."]}, "run_times": {"relaxation_and_ground_state": ["The learned potential PET-MAD, first guess at the structure, which DFT may not use (5 atoms): 12 s on 4 vCPUs (AMD EPYC).", "Our DFT code, r²SCAN single point, 5 runs (5 atoms): from 8 s (96 k-points, spin-polarised) to 17 s (1,152 k-points) on 4 vCPUs (Intel Xeon), summing to 58 s.", "Our DFT code, r²SCAN relaxation, 2 runs (5 atoms, 6 steps): 6 s (576 k-points) and 12 s (1,152 k-points) on 16 vCPUs.", "Our DFT code, r²SCAN single point with band energies (5 atoms, 576 k-points, bands at 356 k-points): 22 s on 4 vCPUs (Intel Xeon).", "Our DFT code, r²SCAN single point with density of states (5 atoms, 256 k-points, 2,048-point k-mesh for the density of states): 19 s on 4 vCPUs (Intel Xeon).", "Our DFT code, r²SCAN+SOC single point with density of states (5 atoms, 256 k-points, 2,048-point k-mesh for the density of states): 10 s on 16 vCPUs (AMD EPYC).", "Together these used 15 vCPU-minutes."]}}